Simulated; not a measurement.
{"formula": "Cu2ReCl6", "space_group": "R-3", "property": "effective masses", "method": {"name": "r²SCAN+rVV10 without spin–orbit coupling or phonons, as the bare bands' conductivity masses, averaged over each edge's carriers at 300 K", "program": "The DFT code and BoltzTraP2 26.3.1", "known_error": "We have no test on magnets or on bands as narrow as its holes', whose masses depend strongly on the functional, and whose real carriers often hop as small polarons."}, "notes": ["A carrier's mass is the harmonic mean over directions.", "The distance to the next band is the least at one k-point, among the states within 0.1 eV of the edge.", "The masses are averaged over magnetic domains.", "Spin–orbit coupling on its heavy atoms can change the masses markedly.", "The moments are held in their order, which a real crystal may have lost at 300 K. Another order, even of nearly the same energy, can halve or double a heavy mass.", "The remaining notes are on the crystal's structure and ground state.", "r²SCAN binds monovalent Cu in halides too weakly against divalent Cu and the metal, by 0.3 to 0.5 eV for each Cu atom in our tests against measurement. So it makes the real CuCl, CuBr and CuI unstable, and halides with less Cu too stable.", "Without a U, the gap in r²SCAN+rVV10 of a compound with moments on an open d shell can be several times too narrow.", "The magnetic orders were compared without spin–orbit coupling, which is strong on Re, and can change which is lowest.", "r²SCAN+rVV10 can choose the wrong magnetic order, or give one to a crystal that really has none."], "caution": "Some of these results are doubtful; see the notes after them.", "structure": {"cell": {"a": 6.192, "c": 17.182}, "sites": [["Cu", "6c", 0, 0, 0.2563], ["Re", "3a", 0, 0, 0], ["Cl", "18f", 0.0182, 0.3189, 0.0807]], "relaxed_in": "r²SCAN+rVV10", "starting_structure": "a guess, made by putting other elements into another crystal's structure, and relaxing or resizing it with learned potentials"}, "values": {"electron_mass_mₑ": 2.9, "electron_masses_by_direction_mₑ": {"in the ab plane": 2.4, "along c": 5.6}, "electron_density_of_states_mass_mₑ": 3.7, "effective_density_of_conduction_states_at_300_K_per_cm3": 1.8e+20, "distance_to_the_next_conduction_band_of_its_spin_eV": 0.12, "hole_mass_mₑ": 4.0, "hole_masses_by_direction_mₑ": {"in the ab plane": 3.0, "along c": 15}, "hole_density_of_states_mass_mₑ": 4.9, "effective_density_of_valence_states_at_300_K_per_cm3": 2.7e+20, "distance_to_the_next_valence_band_of_its_spin_eV": 0.0}, "ground_state": {"method": "r²SCAN+rVV10", "program": "dft", "energy_above_hull_meV_per_atom": 26, "magnetic_order": "antiferromagnetic"}, "notes_on_the_results": {"notes": ["The gap of these bands, 0.98 eV, is well under HSE06's, 2.14, so their edges may be other states than the real ones, or have other shapes.", "The magnetic cell is twice as large as the crystal's primitive cell. That folds the bands, so the next band can be the same one, brought from another wavevector.", "The remaining notes are on the crystal's structure and ground state.", "A non-collinear magnetic order, of which none was calculated, is likely to be lower.", "In its magnetic order, a distortion strains the crystal by up to 0.3% and shifts atoms by up to 0.02 Å, which is averaged out in the structure that is given."]}, "run_times": {"this_property": ["r²SCAN+rVV10 single point with band energies, 5 runs (18 atoms, 96 k-points, spin-polarised): from 36 s (bands at 320 k-points) to 56 s (bands at 268 k-points) on 16 vCPUs, summing to 3.9 min.", "BoltzTraP2, band interpolation and Boltzmann transport (18 atoms, 22 bands, 599 irreducible k-points): 10 s on 4 vCPUs (AMD EPYC).", "Together these used 63 vCPU-minutes."]}}